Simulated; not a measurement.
{"formula": "LaFe2Al", "space_group": "R3m", "property": "magnetic ground state among collinear orders", "method": {"name": "r²SCAN", "program": "dft", "known_error": "On metals of V to Ni other than oxides and halides in our tests, it told rightly whether a magnet has a net moment or is an antiferromagnet in 82 of 96, made strong magnets' net moments 14% too large on average, and gave moments to 13 of 22 that have no magnetic order. Its competing phases and elements may have used any of our builds. Put on one zero, their energies agreed within 0.13 meV per atom in nine of ten, but about one magnetic run in fifty ended in another state."}, "notes": ["The moments are spins alone, and a site's is that within a sphere whose radius is about 0.4 of its atom's shortest bond.", "A label such as Fe1 counts that element's sites, in the structure's order.", "The polarisation is averaged over about 0.1 eV.", "Moments that are too large can reverse the polarisation's sign, as they do in iron.", "r²SCAN puts the magnetic metals Cr, Fe and Co too low in energy beside many of their compounds, so one that has been made can seem unstable, most of all where that element is among its competing phases.", "In our tests r²SCAN made most magnetic metals' net moments too large, a few by over half. A weak moment can be several times too large, and even a large one may not be real."], "caution": "Some of these results are doubtful; see the notes after them.", "values": {"magnetic_order": "ferromagnetic", "kind_of_order_is_decided_in_this_method": true, "net_moment_μB_per_formula_unit": 4.12, "magnetisation_T": 0.58, "site_moments_μB": {"La": -0.23, "Fe1": 2.56, "Fe2": 2.59, "Al": -0.08}, "spin_polarisation_at_fermi_level_percent": 23, "list_of_orders": [{"order": "parallel spins", "energy_meV_per_magnetic_atom": 0}, {"order": "spins opposed in none of the Fe1–Fe2 pairs at 2.43 Å, none at 4.85 Å and all at 5.17 Å", "energy_meV_per_magnetic_atom": 14.1}, {"order": "spins opposed in 1/3 of the Fe1–Fe2 pairs at 2.43 Å, all at 4.85 Å and all at 5.17 Å", "energy_meV_per_magnetic_atom": 96}, {"order": "spins opposed in 1/3 of the Fe1–Fe2 pairs at 2.43 Å, all at 4.85 Å and none at 5.17 Å", "energy_meV_per_magnetic_atom": 97}, {"order": "spins opposed in all of the Fe1–Fe2 pairs at 2.43 Å, all at 4.85 Å and none at 5.17 Å", "energy_meV_per_magnetic_atom": 305}]}, "structure": {"cell": {"a": 4.195, "c": 16.224}, "sites": [["La", "3a", 0, 0, 0], ["Fe", "3a", 0, 0, 0.1989], ["Fe", "3a", 0, 0, 0.5172], ["Al", "3a", 0, 0, 0.8095]], "relaxed_in": "r²SCAN", "starting_structure": "a calculated one from the Alexandria database"}, "ground_state": {"method": "r²SCAN", "program": "dft", "energy_above_hull_meV_per_atom": 211}, "notes_on_the_results": {"notes": ["By their coarse meshes of k-points, the list's energies can be several meV off.", "Another structure of this formula, one from Alexandria in space group Pmma, lies 142 meV per atom below the crystal.", "This is the lowest state found from 11 collinear starts. The list's distances and energies, per Fe, are from rougher runs with fewer k-points, on the structure relaxed from parallel spins. With the two compared states relaxed and with the full k-points, the best other state lies 9.3 meV per Fe higher. The list leaves out further states, from +114 up."]}}